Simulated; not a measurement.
{"series": "Reduction of M(III) with 4 × chloride, at a net charge of −1, to M(II), with no proton", "what_changes": "the element M", "about": "These values are gathered from the members' own records, and the series may have further members that aren't given here. A pair of members is compared in the methods that have both. The methods disagree on it if two put it in opposite orders, each by more than any stated margin, and it's otherwise too close to tell if one is within that margin. Signs are counted likewise. A percentage is null where the mean size is within the margin. Agreement between methods doesn't show that they're right.", "quantities": [{"quantity": "standard potential against the hydrogen electrode, in V, with 12 outer waters", "methods_and_checks": ["Single points in def2-TZVPD and SMD water, with any CCSD(T) in a local approximation (DLPNO) and near its basis limit, on B3LYP-D4's structures and vibrations of the lowest forms that a learned potential proposed, at 25 °C. Any CCSD(T) has ωB97M-V's outer waters. All methods share their arrangements, which scatter by about 6 kJ/mol a solute, so small differences between members may be chance. Against 76 potentials that were measured, or follow from measured constants, ωB97M-V's values with 12 outer waters were 0.20 V off on average (34% of their mean size), with a mean error of +0.12. The other methods' average misses were: PBE0-D3(BJ) 0.19, r²SCAN-D4 0.31, CCSD(T) 0.08 (on 12). Between like-charged cases that differ only in the ion or the ligand, the 104 changes were off by 35% of their measured mean size, and 96% of the 83 of 0.2 V or more had the right sign. Within one oxidation state, the 46 changes were off by 14% of their measured mean size, and 100% of the 35 of 0.2 V or more had the right sign. The check of ωB97M-V, whose marks were 0.3 V, 50% and 85%, was passed."], "members": [{"member": "Mn", "note": "[MnCl₄(H₂O)₂]⁻ + e⁻ ⇌ [MnCl₄]²⁻ + 2 H₂O.", "ωB97M-V": 1.4, "PBE0-D3(BJ)": 1.44, "r²SCAN-D4": 0.84}, {"member": "Fe", "note": "[FeCl₄]⁻ + e⁻ ⇌ [FeCl₄]²⁻.", "ωB97M-V": 0.95, "PBE0-D3(BJ)": 0.77, "r²SCAN-D4": 0.14}, {"member": "Co", "note": "[CoCl₄(H₂O)₂]⁻ + e⁻ ⇌ [CoCl₄]²⁻ + 2 H₂O. For a cluster of [CoCl₄(H₂O)₂]⁻: Its closed shell is unstable: letting the spins polarise lowers PBE0's energy by 0.01 eV in a small basis, but the energies are the closed shell's. Its record lists a doubt.", "ωB97M-V": 1.84, "PBE0-D3(BJ)": 2.19, "r²SCAN-D4": 1.16}, {"member": "Ni", "note": "[NiCl₄(H₂O)₂]⁻ + e⁻ ⇌ [NiCl₄(H₂O)₂]²⁻. Its record lists a doubt.", "ωB97M-V": 2.4, "PBE0-D3(BJ)": 2.21, "r²SCAN-D4": 1.64}], "agreement": {"margin": 0.05, "all methods": {"on_each_member's_sign": {"agree": 4, "disagree": 0}, "on_each_pair's_order": {"agree": 5, "disagree": 0, "too_close_to_tell": 1}}, "PBE0-D3(BJ) against ωB97M-V": {"on_each_member's_sign": {"agree": 4, "disagree": 0}, "on_each_pair's_order": {"agree": 5, "disagree": 0, "too_close_to_tell": 1}, "mean_difference": 0.005, "mean_absolute_difference_as_percent_of_the_mean_size": 11.5, "mean_absolute_difference_in_changes_between_members_as_percent_of_their_mean_size": 38.4}, "r²SCAN-D4 against ωB97M-V": {"on_each_member's_sign": {"agree": 4, "disagree": 0}, "on_each_pair's_order": {"agree": 6, "disagree": 0}, "mean_difference": -0.703, "mean_absolute_difference_as_percent_of_the_mean_size": 42.6, "mean_absolute_difference_in_changes_between_members_as_percent_of_their_mean_size": 17.3}}}, {"quantity": "standard potential against the hydrogen electrode, in V, with no outer waters", "methods_and_checks": ["Single points in def2-TZVPD and SMD water, with any CCSD(T) in a local approximation (DLPNO) and near its basis limit, on B3LYP-D4's structures and vibrations of the lowest forms that a learned potential proposed, at 25 °C. Each species' form was chosen by ωB97M-V, allowing for outer waters, and so needn't be its lowest without them, or in another method. Against 76 potentials that were measured, or follow from measured constants, ωB97M-V's values with no outer waters were 0.47 V off on average (83% of their mean size), with a mean error of +0.43. The other methods' average misses were: PBE0-D3(BJ) 0.36, r²SCAN-D4 0.27, LC-ωPBE-D3(BJ) 0.44, CCSD(T) 0.29 (on 12). Between like-charged cases that differ only in the ion or the ligand, the 104 changes were off by 29% of their measured mean size, and 99% of the 83 of 0.2 V or more had the right sign. Within one oxidation state, the 46 changes were off by 18% of their measured mean size, and 100% of the 35 of 0.2 V or more had the right sign. The check of ωB97M-V, whose marks were 0.3 V, 50% and 85%, was missed."], "members": [{"member": "Mn", "note": "[MnCl₄(H₂O)₂]⁻ + e⁻ ⇌ [MnCl₄]²⁻ + 2 H₂O.", "ωB97M-V": 1.59, "PBE0-D3(BJ)": 1.3, "r²SCAN-D4": 0.8, "LC-ωPBE-D3(BJ)": 1.49}, {"member": "Fe", "note": "[FeCl₄]⁻ + e⁻ ⇌ [FeCl₄]²⁻.", "ωB97M-V": 0.7, "PBE0-D3(BJ)": 0.27, "r²SCAN-D4": -0.29, "LC-ωPBE-D3(BJ)": 0.61}, {"member": "Co", "note": "[CoCl₄(H₂O)₂]⁻ + e⁻ ⇌ [CoCl₄]²⁻ + 2 H₂O. For [CoCl₄(H₂O)₂]⁻: Its closed shell is unstable: letting the spins polarise lowers PBE0's energy by 0.01 eV in a small basis, but the energies are the closed shell's. Its record lists a doubt.", "ωB97M-V": 2.29, "PBE0-D3(BJ)": 2.31, "r²SCAN-D4": 1.4, "LC-ωPBE-D3(BJ)": 2.21}, {"member": "Ni", "note": "[NiCl₄(H₂O)₂]⁻ + e⁻ ⇌ [NiCl₄(H₂O)₂]²⁻. Its record lists a doubt.", "ωB97M-V": 1.97, "PBE0-D3(BJ)": 1.58, "r²SCAN-D4": 1.05, "LC-ωPBE-D3(BJ)": 1.7}], "agreement": {"margin": 0.05, "all methods": {"on_each_member's_sign": {"agree": 3, "disagree": 1}, "on_each_pair's_order": {"agree": 6, "disagree": 0}}, "PBE0-D3(BJ) against ωB97M-V": {"on_each_member's_sign": {"agree": 4, "disagree": 0}, "on_each_pair's_order": {"agree": 6, "disagree": 0}, "mean_difference": -0.272, "mean_absolute_difference_as_percent_of_the_mean_size": 17.3, "mean_absolute_difference_in_changes_between_members_as_percent_of_their_mean_size": 28.2}, "r²SCAN-D4 against ωB97M-V": {"on_each_member's_sign": {"agree": 3, "disagree": 1}, "on_each_pair's_order": {"agree": 6, "disagree": 0}, "mean_difference": -0.897, "mean_absolute_difference_as_percent_of_the_mean_size": 54.8, "mean_absolute_difference_in_changes_between_members_as_percent_of_their_mean_size": 12.2}, "LC-ωPBE-D3(BJ) against ωB97M-V": {"on_each_member's_sign": {"agree": 4, "disagree": 0}, "on_each_pair's_order": {"agree": 6, "disagree": 0}, "mean_difference": -0.135, "mean_absolute_difference_as_percent_of_the_mean_size": 8.2, "mean_absolute_difference_in_changes_between_members_as_percent_of_their_mean_size": 11.3}}}]}